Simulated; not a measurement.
{"formula": "CaZr(SO4)3", "space_group": "R3c", "property": "point defect", "of": {"defect": "N on O's site", "site": ["O", "18b", 0.1906, 0.4527, 0.3218]}, "method": {"name": "r²SCAN supercell at one k-point, searched from several starting structures in PBEsol, corrected for its size, and set against HSE06's band edges", "program": "VASP 6.6.1, with our DFT code for the band edges and the permittivity, and pydefect 0.10.1 for the correction", "known_error": "Twenty-four acceptors' levels were 0.26 eV from measured ones on average, and mostly too deep; formation energies were 0.5 eV off for Schottky and Frenkel pairs, nearly all in halides, and a like calculation of neutral oxygen vacancies was 0.8 eV off."}, "notes": ["N₂ and O₂ are taken as no richer than at 1000 K and 1 bar, and all else is at 0 K.", "The remaining notes are on the crystal's structure and ground state.", "The gap in r²SCAN is typically 20 to 30% too narrow, by our tests."], "caution": "Some of these results are doubtful; see the notes after them.", "structure": {"cell": {"a": 8.993, "c": 23.618}, "sites": [["Ca", "6a", 0, 0, -0.0044], ["Zr", "6a", 0, 0, 0.2075], ["S", "18b", 0.0682, 0.3731, 0.2728], ["O", "18b", 0.0283, 0.2073, 0.5582], ["O", "18b", 0.0747, 0.2132, 0.2585], ["O", "18b", 0.0958, 0.4373, 0.6237], ["O", "18b", 0.1906, 0.4527, 0.3218]], "relaxed_in": "r²SCAN", "starting_structure": "a calculated one from the Materials Project"}, "values": {"host_band_gap_eV": 5.9, "stable_charges": [1, 0, -1], "transition_levels": [{"charges": "+1/0", "above_valence_band_eV": 1.27, "below_conduction_band_eV": 4.63}, {"charges": "0/-1", "above_valence_band_eV": 2.44, "below_conduction_band_eV": 3.46}], "formation_energy_with_fermi_level_at_valence_band_top_eV": {"+1": 2.46, "0": 3.73, "-1": 6.17}, "formation_energy_with_fermi_level_in_mid_gap_eV": 3.22, "growth_for_these_energies": {"favours_the_defect": "most", "chemical_potentials_from_elements_at_0_K_eV": {"N": -1.03, "O": -1.88}, "in_equilibrium_with": ["N₂ gas at 1000 K and 1 bar", "elemental S", "solid Zr(SO₄)₂ from the Materials Project", "solid ZrO₂ from the Materials Project"]}, "unpaired_electrons": {"+1": 2, "0": 1, "-1": 0}, "capture_of_a_carrier": {"charge_before": 0, "captures": "electron", "zero_phonon_line_eV": 3.46, "relaxation_energy_eV": 1.58, "mean_phonon_energy_meV": 82, "huang_rhys_factor": 19.3, "classical_barrier_to_nonradiative_capture_eV": 0.56, "emission_peak_if_radiative_eV": 1.88, "emission_width_at_300_K_eV": 0.88}}, "ground_state": {"method": "r²SCAN", "program": "our DFT code", "energy_above_hull_meV_per_atom": 2, "magnetic_order": "none"}, "notes_on_the_results": {"notes": ["Charges from +1 to −1 were calculated, in a supercell of 102 atoms whose images lie 9.4 Å apart. There, at one mean-value k-point, away from Γ, VASP relaxed twelve defect structures with PBEsol, and then, with r²SCAN, the best at each charge that the defect held. A relaxation stops, often at its first step in the second functional, once it is predicted to gain under 4 meV more in the first or 8 meV in the second, and that gain is counted. One that runs out of steps may have up to 50 meV left. The size correction (after Kumagai and Oba) uses a static permittivity of 7.2 to 7.4 by axis. Of three sites it is on the one that is lowest at a charge of −1, by 0.99 and 1.05 eV in PBEsol. Its other charges were started only there, and on another site its levels may differ. Of the four sites that O has, only three were calculated.", "Aligned by the mean electrostatic potential, HSE06's valence-band top lies 0.84 eV below r²SCAN's, and its conduction-band bottom 0.36 eV above r²SCAN's, whose gap is 4.70 eV with the supercell's settings. Unless it is said below, a deep level stays put while those edges move, so its depth changes by that edge's shift.", "At a charge of −1, it has 1 S at 1.52 Å and 1 Zr at 1.94 Å, where O had 1 S at 1.51 Å and 1 Zr at 2.10 Å. At a charge of 0, with one unpaired electron and 66% of the atoms' spin on one N, it has 1 S at 1.55 Å and 1 Zr at 2.15 Å, where O had 1 S at 1.51 Å and 1 Zr at 2.10 Å. At a charge of +1, with two unpaired electrons and 68% of the atoms' spin on one N, it has 1 S at 1.62 Å and 1 Zr at 2.34 Å, where O had 1 S at 1.51 Å and 1 Zr at 2.10 Å.", "These energies put the crystal 2 meV per atom above its competing phases of other formulas, which is within the functional's error, so it is taken as level with them, which narrows the chemical potentials' range or fixes them.", "At a charge of 0 the defect can capture an electron from the conduction-band bottom, which frees 3.46 eV. The atoms then move, by 2.7 amu^½ Å in mass-weighted distance, and give 1.58 eV to phonons, so the emission peaks at 1.88 eV. Of that relaxation, 0.43 eV is the correction for the cell's size, mostly for the ions' polarisation beyond it. The motion and its forces are only those within the cell. By the forces that set off that motion, the phonons' mean energy is 82 meV, and so the Huang–Rhys factor is 19. That makes the band 0.85 eV wide at half its height in the cold, and 0.88 eV at 300 K. The two states' parabolas cross 0.56 eV up, which is the classical barrier to capture without light. Any error in HSE06's gap passes into these energies. Stiff modes rule the phonons' mean energy, so the Huang–Rhys factor is a lower bound. The electron is taken from its band's edge, though by this method it first traps itself in this crystal, by 1.07 eV, which would lower the zero-phonon line by as much. In our tests in GaN, this method's emission peaks were 0.15 to 0.9 eV too low.", "By this method, the last hole at a charge of +1 is bound hardly more deeply, if at all, than one that traps itself in the perfect crystal, which gains 1.27 eV with its self-interaction avoided. So it may belong or pass to the host, and that charge may not be stable. Each charge's spin was chosen at a k-point that splits degenerate levels, and in PBEsol unless another came close there, so a higher one may be the true one. Only the nearest neighbours are listed, so longer bonds may be left out. HSE06 often makes so wide a gap too narrow, by a few tenths of an eV or, in the widest, by over 2 eV, so levels may lie further from one edge or both than is given, and one just inside the true gap may be missed. The edges' error also passes into the formation energies of charged states, and of those with a shallow or localised carrier."]}, "run_times": {"this_property": ["Our DFT code, r²SCAN single point (34 atoms, 16 k-points): 9 s on 4 vCPUs (AMD EPYC).", "Our DFT code, HSE06 single point (34 atoms, 16 k-points): 2.1 min on 16 vCPUs (Intel Xeon).", "Our DFT code, r²SCAN single point with band energies (34 atoms, 50 k-points, bands at 4 k-points): 22 s on 16 vCPUs (Intel Xeon).", "Our DFT code, r²SCAN DFPT Γ-point phonons, permittivity and Born charges with their ground state (34 atoms, 16 k-points, further k-points of its own for the field's response): 83 s on 16 vCPUs (AMD EPYC).", "pydefect, finite-size charge corrections, 13 runs: 2 to 3 s each on 4 vCPUs (AMD EPYC), summing to 29 s.", "Its runs, timed or not, include those on the perfect crystal, and any on an element, but not those behind its hull of competing phases."]}}